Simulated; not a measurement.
{"formula": "CsNaCeF6", "space_group": "P-31c", "property": "relaxed structure and formation energy", "method": {"name": "r²SCAN", "program": "dft", "known_error": "On oxides and halides in our tests, it missed measured formation enthalpies by 0.07 eV per atom and volumes by 1% on average. Its competing phases and elements may have used any of our builds. Put on one zero, their energies agreed within 0.13 meV per atom in nine of ten, but about one magnetic run in fifty ended in another state."}, "notes": ["A learned potential took the relaxation's first steps, and DFT finished it. No distortion of lower symmetry was looked for, except any that an order of spins or orbitals brings, so the crystal may be unstable against one.", "The hull is built from a list of measured and predicted phases of these elements, in the same method. Most of those were relaxed by a learned potential and then loosely by DFT, which in a few left the potential's cell as it was.", "The formation energy is relative to bcc Cs, bcc Na, fcc Ce and F₂ molecules.", "Our list of phases has no other structure of this formula, so none was compared.", "The gap of a halide in r²SCAN is typically 25 to 35% too narrow, by our tests."], "structure": {"cell": {"a": 6.063, "c": 12.591}, "sites": [["Cs", "2b", 0, 0, 0], ["Na", "2c", "1/3", "2/3", 0.25], ["Ce", "2d", "2/3", "1/3", 0.25], ["F", "12i", 0.017, 0.3901, 0.6553]], "relaxed_in": "r²SCAN", "before_relaxation": {"source": "a calculated one from the Alexandria database", "space_group": "P-31c", "cell": {"a": 6.188, "c": 12.292}, "sites": [["Cs", "2b", 0, 0, 0], ["Na", "2c", "1/3", "2/3", 0.25], ["Ce", "2d", "2/3", "1/3", 0.25], ["F", "12i", 0.022, 0.3921, 0.6532]]}}, "values": {"formation_energy_eV_per_atom": -3.56, "energy_above_hull_meV_per_atom": 48, "cohesive_energy_eV_per_atom": 4.78, "band_gap_eV": 3.53, "gap_is_direct": true, "least_direct_gap_eV": 3.53, "density_g_per_cm3": 3.4, "volume_Å3_per_atom": 22.27, "magnetic_order": "none", "dimensions_of_bonding": 3, "is_polar": false, "nearest_neighbours_Å": {"Ce–F": 2.17, "Na–F": 2.31, "Cs–F": 3.03}, "neighbours": {"Cs": "6 F at 3.03 Å [CsF₆ octahedron, angles 83 to 97°]", "Na": "6 F at 2.31 Å [NaF₆ octahedron, angles 74 to 96°]", "Ce": "6 F at 2.17 Å [CeF₆ octahedron, angles 80 to 96°]", "F": "1 Ce at 2.17 Å, 1 Na at 2.31 Å and 1 Cs at 3.03 Å"}, "shortest_distances_of_other_pairs_Å": {"Na–Ce": 3.5}, "lowest_mixture_of_other_formulas": [{"formula": "CsCeF5", "space_group": "P2_1/c", "share_of_atoms": 0.778, "formation_energy_eV_per_atom": -3.795, "structure_is_from": "the Materials Project"}, {"formula": "NaF", "space_group": "Fm-3m", "share_of_atoms": 0.222, "formation_energy_eV_per_atom": -2.951, "structure_is_from": "the Materials Project"}], "energy_above_that_mixture_meV_per_atom": 48}, "notes_on_the_results": {"notes": ["Through its 6 F, Na shares edges with 3 Ce. Through its 6 F, Ce shares edges with 3 Na. That count leaves out Cs.", "No moments survive from a start with parallel spins.", "The band gap is direct, at a point near k = (0.34, 0.32, 0.09). The conduction bands are as low at Γ, to within 0.01 eV. Here k is in the reciprocal axes of the conventional cell."]}, "run_times": {"relaxation_and_ground_state": ["The learned potential PET-MAD, first guess at the structure, which DFT may not use (18 atoms): 14 s on 4 vCPUs (Intel Xeon).", "r²SCAN single point, 2 runs (18 atoms): 21 s (108 k-points) and 27 s (32 k-points, spin-polarised) on 4 vCPUs (Intel Xeon).", "r²SCAN relaxation (18 atoms, 32 k-points, 6 steps): 28 s on 4 vCPUs (Intel Xeon).", "r²SCAN single point with band energies (18 atoms, 32 k-points, bands at 39 k-points): 7 s on 16 vCPUs (Intel Xeon).", "r²SCAN single point with band energies, 2 runs (18 atoms, 32 k-points): 23 s (bands at 16 k-points) and 30 s (bands at 24 k-points) on 4 vCPUs (Intel Xeon).", "Together these used 11 vCPU-minutes."]}}